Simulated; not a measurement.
{"formula": "NaLiCu2Cl4", "space_group": "I-42m", "property": "refractive index and optical absorption", "method": {"name": "r²SCAN by independent particles, moved to HSE06's gap, without excitons, local fields, phonons or spin–orbit coupling", "program": "dft", "known_error": "In our tests on 54 crystals with direct gaps over 1.2 eV, it missed the refractive index measured below the gap by 3% on average, while Abbe numbers were about a quarter too high, and absorption near the edge was often only half the measured."}, "notes": ["The onsets share the error of HSE06's gap. In our tests on 80 compounds of Cu or Ag, HSE06 missed the measured gap by 0.35 eV on average, and was usually too narrow.", "The remaining notes are on the crystal's structure and ground state.", "r²SCAN binds monovalent Cu in halides too weakly against divalent Cu and the metal, by 0.3 to 0.5 eV for each Cu atom in our tests against measurement. So it makes the real CuCl, CuBr and CuI unstable, and halides with less Cu too stable.", "r²SCAN puts Cu's and Ag's filled d levels too high, so such a compound's gap is typically 1 to 2 eV too narrow, and can close."], "caution": "Some of these results are doubtful; see the notes after them.", "values": {"refractive_index_at_long_wavelengths": 1.73, "electronic_permittivity": 3.0, "refractive_index_at_589_nm": 1.77, "refractive_index_at_589_nm_by_polarisation": {"across c": 1.78, "along c": 1.73}, "birefringence_at_long_wavelengths": 0.047, "birefringence_at_589_nm": 0.056, "abbe_number": 29, "onset_of_direct_absorption_at_1_per_μm_eV": 3.55, "onset_above_band_gap_eV": 0.04, "onset_of_direct_absorption_at_10_per_μm_eV": 5.34, "direct_absorption_at_589_nm_per_μm": 0, "efficiency_of_an_ideal_solar_cell_0.5_μm_thick_by_direct_absorption_percent": 1.0}, "structure": {"cell": {"a": 5.65, "c": 10.771}, "sites": [["Na", "2a", 0, 0, 0], ["Li", "2b", 0, 0, 0.5], ["Cu", "4d", 0, 0.5, 0.25], ["Cl", "8i", 0.2281, 0.2281, 0.3621]], "relaxed_in": "r²SCAN", "starting_structure": "a calculated one from the Alexandria database"}, "ground_state": {"method": "r²SCAN", "program": "dft", "energy_above_hull_meV_per_atom": 65, "magnetic_order": "none"}, "notes_on_the_results": {"notes": ["Every transition is moved up by 1.46 eV, which makes the least direct gap 3.51 eV, as in HSE06. That is also its band gap.", "The transition across r²SCAN's least direct gap, at Γ, is weak: its Kane energy 2|p|²/m is 0.92 eV, as a mean over polarisations (1.0 across c and 0.77 along c). That is summed over the 3 transitions within about 0.03 eV of the lowest. The first transition at that point whose mean Kane energy is 1 eV or more lies 1.89 eV higher.", "The polarisations' onsets lie close together: their spread, from where one reaches 1 per μm to where all do, is 0.03 eV.", "Up to 11 eV, the mean ε₂, smoothed by 0.1 eV, has peaks of 1.3 at 6.4 eV and 4.7 at 9.8 eV.", "Spin–orbit coupling, which is left out, narrows the band gap by 0.08 eV, and may move the onsets by as much."]}, "run_times": {"this_property": ["HSE06 single point with band energies (8 atoms, 75 k-points, bands at 4 k-points): 17 s on 16 vCPUs (Intel Xeon).", "r²SCAN single point with independent-particle optics (8 atoms, 5×5×5 k-mesh, 73 bands, k·p interpolation between the k-points): 34 s on 4 vCPUs (Intel Xeon).", "r²SCAN single point with independent-particle optics (8 atoms, 5×5×5 k-mesh, 1 k-point for the optics, 14 empty bands): 13 s on 4 vCPUs (Intel Xeon).", "Together these used 7.7 vCPU-minutes."]}}